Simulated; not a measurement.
{"formula": "EuY3(PO4)4", "space_group": "Cm", "property": "band gap", "method": {"name": "HSE06, without phonons or spin–orbit coupling", "program": "dft", "known_error": "We have no test on trivalent europium, whose empty 4f level may set the gap, and in our tests on three chalcogenides of divalent europium, whose gaps start from 4f levels, HSE06 was 1 to 1.5 eV narrower than the measured gap."}, "notes": ["HSE06 with spin–orbit coupling isn't set up here for magnets.", "Spin–orbit coupling, which is left out, splits a partly filled f shell, and may change this gap markedly.", "The remaining notes are on the crystal's structure and ground state.", "r²SCAN puts Eu's filled 4f levels too high, which narrows the gap of a compound of divalent Eu or closes it, and its volume can be 5% too small. It also binds trivalent Eu too weakly, by about 0.6 eV for each Eu atom beyond its usual error, in our test against measurement.", "r²SCAN can choose the wrong magnetic order, or give one to a crystal that really has none."], "caution": "The crystal's structure or ground state is in some doubt; see the notes after the results.", "values": {"band_gap_eV": 3.55, "gap_type": null, "least_direct_gap_eV": null, "band_gap_with_spin_orbit_eV": null}, "structure": {"cell": {"a": 9.204, "b": 6.937, "c": 9.204, "beta": 97.84}, "sites": [["Eu", "2a", 0, 0, -0.0009], ["Y", "2a", 0.1255, 0, 0.6238], ["Y", "2a", 0.5004, 0, 0.4996], ["Y", "2a", 0.6256, 0, 0.1256], ["P", "2a", 0.2522, 0, 0.2511], ["P", "2a", 0.3767, 0, 0.8728], ["P", "2a", 0.7485, 0, 0.748], ["P", "2a", 0.8743, 0, 0.3765], ["O", "2a", 0.2104, 0, 0.8792], ["O", "2a", 0.2441, 0, 0.4174], ["O", "2a", 0.3842, 0, 0.7066], ["O", "2a", 0.4187, 0, 0.2434], ["O", "2a", 0.708, 0, 0.384], ["O", "2a", 0.7399, 0, 0.9142], ["O", "2a", 0.8809, 0, 0.2101], ["O", "2a", 0.9146, 0, 0.7391], ["O", "4b", 0.1694, 0.3256, 0.6689], ["O", "4b", 0.1739, 0.1751, 0.1727], ["O", "4b", 0.4559, 0.1726, 0.9536], ["O", "4b", 0.4545, 0.3261, 0.4552]], "relaxed_in": "r²SCAN", "starting_structure": "a guess, made by putting other elements into another crystal's structure, and relaxing or resizing it with learned potentials"}, "ground_state": {"method": "r²SCAN", "program": "dft", "energy_above_hull_meV_per_atom": 3, "band_gap_eV": 0.76, "magnetic_order": "antiferromagnetic"}, "notes_on_the_results": {"notes": ["Whether the gap is direct is left open, since the calculated cell, of 48 atoms, is nearly 4 copies of a smaller one, whose bands it folds together.", "The remaining notes are on the crystal's structure and ground state.", "Its Eu has a moment of about 6 μB, which marks it as trivalent, or nearly so. The real trivalent ion has no moment in its ground state, since its orbital moment, which is left out here, cancels its spin. r²SCAN also puts its one empty majority-spin 4f level at or just above the Fermi level, which closes any real gap or makes it far too narrow.", "In its magnetic order, a distortion shifts atoms by up to 0.02 Å, which is averaged out in the structure that is given."]}, "run_times": {"this_property": ["HSE06 single point with band energies (48 atoms, 16 k-points, bands at 6 k-points, spin-polarised): 3.9 min on 32 vCPUs (Intel Xeon)."]}}